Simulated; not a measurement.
{"formula": "NdTm3S6", "space_group": "P2_1/m", "property": "lattice thermal conductivity", "of": {"temperature_K": 300}, "method": {"name": "the phonons' Boltzmann equation with three-phonon, four-phonon and isotope scattering, and wave-like tunnelling between branches, on forces from r²SCAN", "program": "Our DFT code, phono3py 4.13 and FourPhonon 1.3, with our own scripts for the force constants", "known_error": "In our test of r²SCAN near 300 K on 44 crystals that are bonded in three dimensions, it lay typically 13% above single crystals' measured values and 50% above polycrystals', and one in ten was off by a factor of 2."}, "notes": ["The crystal is taken as perfectly ordered, and any mixing of its elements on one kind of site, as in a solid solution, would usually lower the conductivity, and greatly if their masses differ widely.", "The conductivity is a mean over directions, for the perfect lattice as it is at 0 K, whether or not that survives to this temperature.", "The force constants were fitted to the forces in 70 randomly displaced supercells, with Born charges found by perturbation theory in our DFT code with r²SCAN.", "The strongest bonds set the cubic forces' share, which says little of a loosely held atom.", "The carriers' medians are weighted by the heat that each mode carries, and that of the free path needn't be the product of the other two. These medians follow whichever modes still carry the heat, so more scattering can raise them.", "Branches are counted from the lowest at each wavevector.", "The phonons' mesh has 325 wavevectors, and a listed mode's share of the heat is that of all its equivalent wavevectors together. The modes nearest Γ also stand for the longer waves that the mesh misses, so their shares, and those of the lowest frequencies, depend on the mesh.", "Tunnelling between branches is in the conductivity, and is left out of the shares of the heat and of the medians.", "An element's sites are numbered in the order in which the structure lists them.", "Wavevectors q are in the reciprocal axes of the conventional cell.", "Our tests of these vibrations against measurement had no crystal with a partly filled 4f shell in the core.", "The remaining notes are on the crystal's structure and ground state.", "Nd and Tm are calculated as trivalent, with their 4f electrons held in the core, so those moments and levels are left out. Their PAW files are pslibrary's, regenerated with an added f projector that was set by agreement with VASP.", "Tm's empty 4f level may really lie below the conduction band, and narrow the gap.", "The gap in r²SCAN is typically 20 to 30% too narrow, by our tests."], "structure": {"cell": {"a": 10.956, "b": 3.937, "c": 11.219, "beta": 108.9}, "sites": [["Nd", "2e", 0.0495, 0.25, 0.1957], ["Tm", "2e", 0.1614, 0.25, 0.5871], ["Tm", "2e", 0.4419, 0.25, 0.333], ["Tm", "2e", 0.6798, 0.25, 0.0017], ["S", "2e", 0.1193, 0.25, 0.9637], ["S", "2e", 0.394, 0.25, 0.558], ["S", "2e", 0.4775, 0.25, 0.1118], ["S", "2e", 0.7332, 0.25, 0.7714], ["S", "2e", 0.8019, 0.25, 0.2513], ["S", "2e", 0.9183, 0.25, 0.5925]], "relaxed_in": "r²SCAN", "starting_structure": "a calculated one from the Materials Project"}, "values": {"conductivity_W_per_m_K": 3.6, "conductivity_by_axis_W_per_m_K": {"a": 2.5, "b": 4.6, "c": 3.5}, "principal_conductivities_W_per_m_K": [2.5, 3.6, 4.6], "isotopically_pure_conductivity_W_per_m_K": 3.6, "conductivity_in_100_nm_grains_W_per_m_K": 2.4, "conductivity_by_axis_within_one_100_nm_grain_W_per_m_K": {"a": 1.6, "b": 3.3, "c": 2.1}, "frequency_below_which_heat_is_carried_in_100_nm_grains_cm-1": {"50%": 58, "90%": 114}, "percent_of_heat_by_the_lowest_three_branches_in_100_nm_grains": 46, "lattice_thermal_diffusivity_mm2_per_s": 2.1, "isochoric_heat_capacity_MJ_per_m3_K": 1.67, "heat_carriers": {"median_free_path_nm": 39, "median_speed_km_per_s": 2.2, "median_lifetime_ps": 18, "percent_of_heat_capacity_that_carries_half_the_heat": 0.87}, "frequency_below_which_heat_is_carried_cm-1": {"50%": 44, "90%": 101}, "percent_of_heat_by_frequency_cm-1": {"0 to 20": 9, "20 to 40": 36, "40 to 60": 22, "60 to 80": 14, "80 to 100": 10, "100 to 120": 5, "120 to 140": 2, "over 140": 3}, "percent_of_heat_by_branch": {"1": 17, "2": 21, "3": 23, "4": 5, "5": 3, "6": 3, "7 to 60": 29}, "modes_that_carry_the_most_heat": [{"branch": 3, "at": "q = (0, 0, 1/5)", "equivalent_wavevectors": 2, "frequency_cm-1": 31, "speed_km_per_s": 4.8, "lifetime_ps": 70, "percent_of_heat": 4.8}, {"branch": 3, "at": "q = (0, 1/13, 0)", "equivalent_wavevectors": 2, "frequency_cm-1": 31, "speed_km_per_s": 4.6, "lifetime_ps": 54, "percent_of_heat": 3.6}, {"branch": 3, "at": "q = (1/5, 0, 0)", "equivalent_wavevectors": 2, "frequency_cm-1": 30, "speed_km_per_s": 4.5, "lifetime_ps": 46, "percent_of_heat": 2.8}, {"branch": 3, "at": "q = (0, 1/13, 1/5)", "equivalent_wavevectors": 4, "frequency_cm-1": 42, "speed_km_per_s": 4.3, "lifetime_ps": 28, "percent_of_heat": 2.7}, {"branch": 3, "at": "q = (1/5, 1/13, 0)", "equivalent_wavevectors": 4, "frequency_cm-1": 39, "speed_km_per_s": 4.1, "lifetime_ps": 22, "percent_of_heat": 1.9}, {"branch": 1, "at": "q = (0, 0, 1/5)", "equivalent_wavevectors": 2, "frequency_cm-1": 16, "speed_km_per_s": 2.5, "lifetime_ps": 100, "percent_of_heat": 1.9}, {"branch": 2, "at": "q = (0, 1/13, 1/5)", "equivalent_wavevectors": 4, "frequency_cm-1": 24, "speed_km_per_s": 2.6, "lifetime_ps": 54, "percent_of_heat": 1.9}, {"branch": 3, "at": "q = (1/5, 1/13, −1/5)", "equivalent_wavevectors": 4, "frequency_cm-1": 44, "speed_km_per_s": 4.2, "lifetime_ps": 20, "percent_of_heat": 1.8}], "heat_capacity_weighted_anharmonic_linewidth_percent_of_frequency": 1.7, "cubic_forces_at_classical_thermal_displacements_percent_of_harmonic": 17, "four_phonon_percent_of_heat_carrying_phonons_scattering": 4, "tunnelling_percent_of_conductivity": 6}, "ground_state": {"method": "r²SCAN", "program": "our DFT code", "energy_above_hull_meV_per_atom": 0, "magnetic_order_without_4f_moments": "none"}, "notes_on_the_results": {"notes": ["The direction of the lowest principal value lies 2° from a.", "The conductivity would be 4% higher without four-phonon scattering, and 1% lower in the relaxation-time approximation.", "Our own correction for the longest sound waves, which phono3py's mesh samples poorly, gives 14% of the conductivity.", "The grains' walls are taken to scatter every phonon. The conductivity in grains includes 0.20 W/(m K) of tunnelling, which was calculated again with the walls' scattering added to the modes' widths. The values by axis within one grain include tunnelling.", "Tunnelling isn't calculated again for the mean values without four-phonon scattering and with one isotope of each element, but is held at 0.20 W/(m K).", "By the fitted force constants, the lowest optical mode at Γ is 43 cm⁻¹, moving the atoms mostly along b, with 80% of its kinetic energy on Tm (44% on Tm1 and 23% on Tm3) and 18% on S; and the lowest mode of the waves that double the cell, at q = (1/2, 0, 0), is 29 cm⁻¹, moving the atoms mostly along b, with 57% of its kinetic energy on Tm (51% on Tm1), 22% on Nd and 21% on S. Under 40 cm⁻¹ the fit can be off by tens of cm⁻¹, and can hide a weak instability. A mode can be low because its atoms are heavy, so these shares needn't show which atom is held most loosely.", "The 4f levels of Nd and Tm, which scatter phonons and hold heat in a real crystal, are left out.", "A separate calculation of its harmonic spectrum, by frozen waves, found no imaginary mode at its own wavevectors."]}, "run_times": {"this_property": ["Drawing of randomly displaced supercells: 2 s on 4 vCPUs (AMD EPYC).", "Our DFT code, r²SCAN single point, 74 runs: from 13 s (80 atoms, 4 k-points) to 65 s (100 atoms, 2×2×2 k-mesh) on 16 vCPUs, summing to 32 min.", "Our DFT code, r²SCAN DFPT permittivity and Born charges with their ground state (20 atoms, 48 k-points, 336-point k-mesh for the field's response in a reduced basis): 8.3 min on 16 vCPUs (AMD EPYC).", "phono3py and FourPhonon, phonon Boltzmann transport with three-phonon scattering and randomly sampled four-phonon processes, after a fit of force constants to given forces (20 atoms, 325 three-phonon q-points): 5.8 min on 16 vCPUs (Intel Xeon).", "Together these used 12 vCPU-hours."]}}